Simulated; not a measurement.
{"formula": "GdNi3", "space_group": "R-3m", "property": "surface energy and work function", "of": {"face": "(1 0 -1 1)", "terminations": ["Gd, with Ni at 0.34 Å beneath it as cut", "Ni, with Gd at 0.25 Å beneath it as cut"]}, "method": {"name": "r²SCAN on a slab", "program": "dft", "known_error": "In our r²SCAN tests on four faces of Fe and Ni, work functions were 0.25 to 1.0 eV too low, and Fe's mean surface energy matched measurement; other magnets' are untested."}, "notes": ["The slab was started in the crystal's magnetic order, and no other was tried at the face.", "The surface stress is rough: in our test on one face of a metal, it went from 0.8 to 1.9 N/m with the mesh and the thickness.", "The moments are sizes, for each element's outermost atoms, however deep those lie. Each is within a sphere whose radius is about 0.4 of its atom's shortest bond, so a change in that bond at the face changes the value by that alone.", "The slab's two sides differ, so its energy and stress are their means, and any pair of numbers is in the order of the terminations.", "The slab is bare and stoichiometric. A learned potential (PET-OMat, with Tb for Gd) chose its cut and starting positions, from which r²SCAN relaxed it, with its middle held. A reconstruction may have been missed, and no other thickness was tried.", "The remaining notes are on the crystal's structure and ground state.", "r²SCAN can give a metal moments that are too large, or that the real one lacks, and can choose the wrong order."], "structure": {"cell": {"a": 4.949, "c": 24.212}, "sites": [["Gd", "3a", 0, 0, 0], ["Gd", "6c", 0, 0, 0.1384], ["Ni", "3b", 0, 0, 0.5], ["Ni", "6c", 0, 0, 0.3331], ["Ni", "18h", 0.1663, 0.8337, 0.2524]], "relaxed_in": "r²SCAN", "starting_structure": "a measured one from the Crystallography Open Database", "slab": {"atoms": 36, "thickness_A": 12.7, "surface_cell": {"a": 4.95, "b": 8.56, "gamma": 106.8}}}, "values": {"mean_surface_energy_J_per_m2": 1.78, "work_function_eV": [2.93, 3.35], "mean_tensile_surface_stress_averaged_over_directions_N_per_m": 2.7, "outer_atoms_move_out_from_slab_middle_A": [{"Gd": -0.27}, {"Ni": -0.2}], "moment_within_spheres_of_topmost_atoms_μB": [{"Gd": 7.08, "Ni": 0.34}, {"Gd": 7.18, "Ni": 0.45}], "their_moment_within_spheres_in_the_crystal_μB": [{"Gd": 7.13, "Ni": 0.35}, {"Gd": 7.14, "Ni": 0.35}]}, "ground_state": {"method": "r²SCAN", "program": "dft", "energy_above_hull_meV_per_atom": 0, "magnetic_order": "ferrimagnetic"}, "notes_on_the_results": {"notes": ["The cut breaks 41.9 Gd–Ni (2.84 to 3.16 Å), 17.3 Ni–Ni (2.42 to 2.86 Å) and 7.4 Gd–Gd (3.17 to 3.35 Å) bonds per nm², for the two new faces together.", "Another cut of this face gives 1.78 J/m²."]}, "run_times": {"this_property": ["The learned potential PET-OMat, first guess at the structure, which DFT may not use (12 atoms): 11 s on 4 vCPUs (AMD EPYC).", "The learned potential PET-OMat, screening and relaxations of candidate slabs, 3 runs (at most 96 atoms): from 66 s (1 face) to 4.3 min (12 faces) on 16 vCPUs, summing to 6.9 min.", "r²SCAN relaxation in a fixed cell (24 atoms, 64 k-points, spin-polarised, cell with vacuum, 4 steps): 3.2 min on 4 vCPUs (Intel Xeon Platinum 8488C).", "r²SCAN relaxation in a fixed cell, 2 runs (spin-polarised, cell with vacuum): 3.2 min (36 atoms, 64 k-points, 4 steps) and 5.8 min (72 atoms, 20 k-points, 5 steps) on 16 vCPUs (AMD EPYC).", "r²SCAN single point, 2 runs (spin-polarised): 6.4 min (12 atoms, 1,089 k-points) and 7.2 min (24 atoms, 121 k-points, cell with vacuum) on 4 vCPUs (Intel Xeon Platinum 8259CL).", "r²SCAN single point, 2 runs (spin-polarised, cell with vacuum): 4.0 min (36 atoms, 121 k-points) and 6.6 min (72 atoms, 42 k-points) on 16 vCPUs (AMD EPYC).", "r²SCAN relaxation in a fixed cell, 2 runs (40 k-points, spin-polarised, cell with vacuum, 4 steps): 2.2 min (36 atoms) and 3.2 min (48 atoms) on 16 vCPUs (AMD EPYC).", "r²SCAN single point, 3 runs (spin-polarised): from 7 s (36 atoms, 77 k-points, cell with vacuum) to 12 s (24 atoms, 672 k-points) on one H100 GPU, summing to 28 s.", "r²SCAN single point, 3 runs (spin-polarised): from 99 s (12 atoms, 1,309 k-points) to 9.0 min (24 atoms, 693 k-points) on 16 vCPUs (AMD EPYC), summing to 13 min.", "Together these used 13 vCPU-hours and 28 s of an H100.", "These runs were for 5 cuts of its faces together."]}}